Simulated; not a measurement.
{"formula": "C7H15BF3N3O3S", "space_group": "P-1", "property": "orbital make-up of the electronic states", "method": {"name": "r²SCAN+rVV10, with Löwdin's projections of the states", "program": "our DFT code", "known_error": "In our tests on 61 crystals, our DFT code and VASP agreed within 0.05 eV on a centre and 1 point on a share nine times in ten, but another choice of orbitals often changes a share by 10 to 60% of itself, and typically moves a centre by 0.1 eV, or by 0.3 for an early metal's d and 0.7 for a metal's p."}, "notes": ["Our DFT code projects the states on free atoms' orbitals, made orthogonal by Löwdin's method, and our own script averages over energy, so counts and shares are approximate.", "A shell's centre is the mean energy of the middle 80% of its filled states, over all its element's atoms, and its marks are the means around their 10% and 90% points. Its count includes its share of the bonds, so a formally empty shell has one too.", "What a shell has below the lowest energy that is counted, as in the 2s bands of N, O and F, is left out, so its count can be short.", "Energies are from the valence-band top, and states are counted down to −12 eV. A shell may have gaps between its marks, so its centre is a mean and needn't be a level. Weight in a distant band can pull a mark far out, and the centre too.", "The shares of the highest filled and the lowest empty state are means over any states that are degenerate with them. Those within 0.3 eV can differ, since a flatter band nearby can outweigh that state.", "The rest of the states lies in shells that aren't named, such as most elements' outer s, or in no orbital, as between the atoms.", "The remaining notes are on the crystal's structure and ground state.", "In a crystal of molecules, the gap in r²SCAN+rVV10 was typically 35 to 45% narrower than by G₀W₀ in our tests."], "caution": "The crystal's structure or ground state is in some doubt; see the notes after the results.", "structure": {"cell": {"a": 8.462, "b": 9.229, "c": 9.811, "alpha": 114.37, "beta": 91.19, "gamma": 117.34}, "sites": [["C", "2i", -0.0339, 0.1312, 0.2096], ["C", "2i", 0.1743, 0.9565, 0.5925], ["C", "2i", 0.2378, 0.6428, 0.2225], ["C", "2i", 0.3294, 0.1445, 0.8371], ["C", "2i", 0.3046, 0.5477, 0.6037], ["C", "2i", 0.332, 0.1001, 0.5983], ["C", "2i", 0.3958, 0.6108, 0.1846], ["H", "2i", 0.0583, 0.8704, 0.2839], ["H", "2i", 0.0825, 0.9211, 0.9137], ["H", "2i", 0.0281, 0.2331, 0.9452], ["H", "2i", -0.0098, 0.2711, 0.2723], ["H", "2i", 0.061, 0.8389, 0.4954], ["H", "2i", 0.1055, 0.4037, 0.85], ["H", "2i", 0.0916, 0.1298, 0.2329], ["H", "2i", 0.1152, 0.51, 0.193], ["H", "2i", 0.1785, 0.6418, 0.0191], ["H", "2i", 0.2683, 0.7354, 0.3458], ["H", "2i", 0.3045, 0.8506, 0.1648], ["H", "2i", 0.3681, 0.2017, 0.9615], ["H", "2i", 0.3833, 0.1292, 0.5074], ["H", "2i", 0.3734, 0.5396, 0.0591], ["H", "2i", 0.4032, 0.5237, 0.2298], ["B", "2i", 0.0157, 0.7402, 0.1572], ["O", "2i", 0.3465, 0.7814, 0.8861], ["O", "2i", 0.385, 0.2388, 0.1828], ["O", "2i", 0.504, 0.097, 0.2852], ["N", "2i", 0.1765, 0.9869, 0.742], ["N", "2i", 0.1936, 0.7214, 0.1336], ["N", "2i", 0.4261, 0.2165, 0.7526], ["S", "2i", 0.4581, 0.7746, 0.7763], ["F", "2i", 0.133, 0.5164, 0.578], ["F", "2i", 0.2963, 0.4081, 0.6207], ["F", "2i", 0.3626, 0.542, 0.4763]], "relaxed_in": "r²SCAN+rVV10", "starting_structure": "a measured one from the Crystallography Open Database"}, "values": {"filled_shells": {"C 2p": {"electrons_per_atom": 2.7, "centre_eV": -5.06, "lower_mark_eV": -9.3, "upper_mark_eV": -0.9}, "H 1s": {"electrons_per_atom": 0.7, "centre_eV": -4.37, "lower_mark_eV": -8.8, "upper_mark_eV": -0.5}, "B 2p": {"electrons_per_atom": 2.5, "centre_eV": -0.91, "lower_mark_eV": -3.5, "upper_mark_eV": -0.2}, "O 2p": {"electrons_per_atom": 4.8, "centre_eV": -2.56, "lower_mark_eV": -6.1, "upper_mark_eV": -0.4}, "N 2p": {"electrons_per_atom": 3.4, "centre_eV": -5.54, "lower_mark_eV": -9.7, "upper_mark_eV": -1.4}, "S 3p": {"electrons_per_atom": 1.4, "centre_eV": -5.81, "lower_mark_eV": -9.7, "upper_mark_eV": -4.1}, "F 2p": {"electrons_per_atom": 5.1, "centre_eV": -5.71, "lower_mark_eV": -9.2, "upper_mark_eV": -3.8}}, "shares_within_0.3_eV_of_the_valence_band_top_percent": {"O 2p": 46, "C 2p": 37, "H 1s": 7, "B 2p": 6, "N 2p": 3, "the rest": 1}, "shares_within_0.3_eV_of_the_conduction_band_bottom_percent": {"C 2p": 54, "N 2p": 34, "H 1s": 4, "the rest": 7}, "shares_of_the_highest_filled_state_percent": {"C 2p": 77, "O 2p": 6, "H 1s": 6, "B 2p": 5, "N 2p": 4, "the rest": 1}, "shares_of_the_lowest_empty_state_percent": {"C 2p": 53, "N 2p": 33, "H 1s": 6, "the rest": 8}}, "ground_state": {"method": "r²SCAN+rVV10", "program": "our DFT code", "energy_above_hull_meV_per_atom": 362, "magnetic_order": "none"}, "notes_on_the_results": {"notes": ["The remaining notes are on the crystal's structure and ground state.", "The crystal's relaxation moved far from the starting structure.", "Its volume ends 6% smaller than in the measured structure from which it began. The calculation leaves out thermal and zero-point expansion."]}, "run_times": {"this_property": ["Our DFT code, r²SCAN+rVV10 single point with density of states (66 atoms, 48 k-points, 448-point k-mesh for the density of states): 2.2 min on 16 vCPUs (AMD EPYC)."]}}